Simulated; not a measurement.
{"formula": "BiFeO3", "space_group": "R3m", "property": "vacancy", "of": {"defect": "Fe vacancy", "charge": 0}, "method": {"name": "r²SCAN+U (U = 2.5 eV on Fe) supercell, relaxed in a fixed cell", "program": "dft"}, "notes": ["Only the neutral defect was calculated, though in a crystal with a gap a charged one may cost less.", "The values leave out spin–orbit coupling.", "The remaining notes are on the crystal's structure and ground state.", "A real form can lie above another if it is made at high pressure or temperature. DFT can also misrank two forms, as r²SCAN puts rutile above anatase, and hcp Co above bcc.", "In our tests on oxides, the gap in r²SCAN with a U missed measured ones by 0.5 eV on average, and was about as often too wide as too narrow.", "r²SCAN+U can choose the wrong magnetic order, or give one to a crystal that really has none."], "values": {"formation_energy_with_its_atom_put_in_its_element_eV": null, "element_as": null, "change_of_net_moment_muB": null}, "structure": {"cell": {"a": 5.625, "c": 7.113}, "sites": [["Bi", "3a", 0, 0, 0], ["Fe", "3a", 0, 0, 0.4245], ["O", "9b", 0.1575, 0.8425, 0.2181]], "relaxed_in": "r²SCAN+U (U = 2.5 eV on Fe)", "starting_structure": "a calculated one from the Materials Project"}, "ground_state": {"method": "r²SCAN+U", "program": "dft", "energy_above_hull_meV_per_atom": 23, "magnetic_order": "antiferromagnetic"}, "notes_on_the_results": {"notes": ["Its energy isn't settled. The crystal itself has a lower form, into which the defect lets it relax. With the atom put back, the supercell of 80 atoms relaxes to 14 meV per atom under the crystal, or 1.14 eV in all. There O has moved furthest, by 0.34 Å, and to within 0.1 Å the space group is R3c. In a supercell of 80 atoms that repeats every 11.3 Å, the calculation gave 6.77 eV for the vacancy, against Fe's fitted energy. The vacancy is set against the supercell relaxed without it, which lies 1.14 eV under the undistorted crystal. The cell's net moment changed by 2.00 μB. A lone vacancy's energy in this crystal may be very different, so nothing here counts as a value. A learned potential (PET-OMat) finds the crystal itself ready to distort, as DFT does, so DFT started from the undistorted crystal. There was no general search for other minima, and one may be lower. Two further starting structures for DFT had a new bond between two of the vacancy's anions. Those gave no clearly lower form.", "The remaining notes are on the crystal's structure and ground state.", "Another structure of this formula, a measured one (COD 2102909) in space group R3c, lies 20 meV per atom below the crystal."]}, "run_times": {"this_property": ["The learned potential PET-OMat, relaxations of a supercell with a vacancy (79 atoms, 1 defect position): 72 s on 16 vCPUs (AMD EPYC).", "r²SCAN+U relaxation in a fixed cell, 10 runs (9 k-points, spin-polarised): from 1.9 min (79 atoms, 8 steps) to 8.3 min (79 atoms, 17 steps) on 16 vCPUs (AMD EPYC), summing to 52 min.", "r²SCAN+U single point, 2 runs (10 atoms, spin-polarised): 9 s (72 k-points) and 11 s (128 k-points) on 4 vCPUs (AMD EPYC).", "r²SCAN+U single point, 2 runs (16 k-points, spin-polarised): 2.1 min (80 atoms) and 2.1 min (79 atoms) on 16 vCPUs (AMD EPYC).", "Together these used 15 vCPU-hours.", "Its runs, timed or not, include those on the perfect crystal, but not any shared ones behind its element's energy."]}}